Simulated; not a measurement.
{"formula": "Sc5P4O", "space_group": "I4", "property": "orbital make-up of the electronic states", "method": {"name": "r²SCAN, with Löwdin's projections of the states", "program": "our DFT code", "known_error": "In our tests on 61 crystals, our DFT code and VASP agreed within 0.05 eV on a centre and 1 point on a share nine times in ten, but another choice of orbitals often changes a share by 10 to 60% of itself, and typically moves a centre by 0.1 eV, or by 0.3 for an early metal's d and 0.7 for a metal's p."}, "notes": ["Our DFT code projects the states on free atoms' orbitals, made orthogonal by Löwdin's method, and our own script averages over energy, so counts and shares are approximate.", "A shell's centre is the mean energy of the middle 80% of its filled states, over all its element's atoms, and its marks are the means around their 10% and 90% points. Its count includes its share of the bonds, so a formally empty shell has one too.", "What a shell has below the lowest energy that is counted, as in the 2s bands of N, O and F, is left out, so its count can be short.", "Energies are from the Fermi level, and states are counted down to −12 eV. A shell may have gaps between its marks, so its centre is a mean and needn't be a level. Weight in a distant band can pull a mark far out, and the centre too.", "Densities of states are of both spins, and are converged to about 5%, except beside narrow peaks and in dips. Those at the Fermi level are averaged over about 0.1 eV, so beside a steep edge they take in its tail.", "The rest of the states lies in shells that aren't named, such as most elements' outer s, or in no orbital, as between the atoms. Most metals' empty p shells aren't projected on, so their neighbours' counts and shares take in part of that weight.", "The d shell of Sc is wide enough to take in part of the neighbours' states, so its weight in the filled states and at the Fermi level can be too high."], "structure": {"cell": {"a": 8.148, "c": 5.275}, "sites": [["Sc", "2a", 0, 0, 0], ["Sc", "8c", 0.0981, 0.2878, 0.4328], ["P", "8c", 0.0957, 0.2996, 0.9328], ["O", "2a", 0, 0, 0.386]], "relaxed_in": "r²SCAN", "starting_structure": "a calculated one from the Alexandria database"}, "values": {"filled_shells": {"Sc 3d": {"electrons_per_atom": 1.8, "centre_eV": -3.34, "lower_mark_eV": -8.0, "upper_mark_eV": -1.1}, "P 3p": {"electrons_per_atom": 4.1, "centre_eV": -3.29, "lower_mark_eV": -4.9, "upper_mark_eV": -1.9}, "O 2p": {"electrons_per_atom": 5.0, "centre_eV": -5.23, "lower_mark_eV": -5.7, "upper_mark_eV": -4.0}}, "states_at_the_fermi_level_per_eV_per_atom": 0.2, "mean_states_per_eV_per_atom_in_ranges_from_the_fermi_level": {"−1.5 to 0 eV": 0.11, "−0.3 to 0 eV": 0.16, "0 to 0.3 eV": 0.25, "0 to 1.5 eV": 0.49}, "shares_at_the_fermi_level_percent": {"Sc 3d": 80, "P 3p": 12, "O 2p": 2, "the rest": 6}, "states_at_the_fermi_level_per_eV_per_atom_of_its_element": {"Sc 3d": 0.32, "P 3p": 0.059, "O 2p": 0.031}}, "ground_state": {"method": "r²SCAN", "program": "our DFT code", "energy_above_hull_meV_per_atom": 84, "magnetic_order": "none"}, "notes_on_the_results": {"notes": ["Within 1.5 eV of the Fermi level the density of states, per eV and atom and averaged over about 0.1 eV, is highest (0.94) at the upper end of that range. Within 1.5 eV of the Fermi level it is lowest (0.046) at −1.00 eV."]}, "run_times": {"this_property": ["Our DFT code, r²SCAN single point with density of states (10 atoms, 8×8×8 k-mesh, 15×15×15 k-mesh for the density of states): 36 s on 16 vCPUs (AMD EPYC)."]}}